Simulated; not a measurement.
{"layers_of": "AlF", "formula": "AlF", "series": "Only the coverage changes.", "face": "Rh(100)", "about": "Part of a network of reactions for the thermal atomic layer deposition of Rh on itself. The slab was cut from the crystal at rev-vdW-DF2's lattice (a = 3.811 Å), and is 7.6 Å thick, with its lowest 60% of atoms held. In rev-vdW-DF2 its surface energy is 14% above that of the lowest face that was tried, (111). In rev-vdW-DF2's tests of this slab with Cl, CO and an adatom, a finer k-mesh than the energies' moved an energy of adsorption by up to 0.01 eV (0.6%), a wider cell (where the site was the same) by 0.007 eV (0.4%), and more held layers by 0.02 eV (1.1%), where the percentages are of those energies' mean size.", "method": "Plane-wave PAW DFT in our DFT code. rev-vdW-DF2 made the structures and vibrations, from starts that learned potentials proposed, and r²SCAN+rVV10, optB88-vdW and RPBE are single points on those structures. optB88-vdW is close kin to rev-vdW-DF2, so their agreement shows little. RPBE has no dispersion, so it binds large fragments too weakly, to the slab and to each other. A star marks what is adsorbed. Energies are electronic, with no zero-point energy unless they say so. PET-MAD ran with D3 dispersion. The slab is Rh80, with its lowest 48 atoms held, in a cell of 1.16 nm² by 25 Å, with a dipole correction. Its k-mesh is 2×2 shifted for structures and 3×3 for energies, which are extrapolated from a Gaussian smearing of 0.2 eV. Each energy had a search for lower electronic states. rev-vdW-DF2's also tested for a magnet, and the other methods have spin only where it found one. Each layer is the lowest that was found with every copy whole and touching the slab, and with no atom of the slab over about 1.8 Å from its site. It has to repeat with the cell, so an order that doesn't fit is missed. Copies may not come within bonding distance, of about 1.25 single bonds, except by metal, Si or B atoms, or as bare P. Nothing here tests a layer against breaking up, or against a compound of the film.", "known_errors": ["Against 9 binding energies of H, O and small molecules on Ru, Rh and Ir, derived from measurements, the mean absolute error was 0.33 eV (29% of the mean size) in rev-vdW-DF2, 0.49 (43%) in r²SCAN+rVV10, 0.33 (29%) in optB88-vdW and 0.29 (25%) in RPBE. In rev-vdW-DF2, all of them were too strong. RPBE's error is mostly that of NH₃ and two alkanes, which it binds too weakly or not at all. In rev-vdW-DF2, 7 differences between them of over 0.2 eV (0.61 on average) were 25% off, and 100% had the right sign. So rev-vdW-DF2 missed our pass mark (0.2 eV and 25%, with differences under 50% off and 85% right in sign). Trends between faces are barely tested. No measured case had a halogen, a precursor or a large ligand, or was on Mo or a compound.", "Against the 7 densest layers seen in vacuum on Ru and Rh, the mean absolute error was 0.10 of a layer (17% of the mean size) in rev-vdW-DF2, 0.14 (23%) in r²SCAN+rVV10, 0.10 (17%) in optB88-vdW and 0.08 (14%) in RPBE. Ours end where one more molecule binds by under 30 kT, partly at assumed temperatures, and Cl's and Br's were 56% and 31% too dense in rev-vdW-DF2, though slow sticking may limit the measured ones. Against 2 measured falls of binding with coverage on Ru, the mean absolute error was 0.18 eV (41% of the mean size) in rev-vdW-DF2, 0.15 (34%) in r²SCAN+rVV10, 0.18 (40%) in optB88-vdW and 0.07 (16%) in RPBE. So rev-vdW-DF2 met our pass mark (20% in the layers, and 0.2 eV and 50% in the falls). No measured case was of a large ligand, or on Mo or a compound.", "For 42 random fragments and faces, a search twice as long from another seed differed by 0.010 eV a copy on average over 216 counts (4% of their mean change with coverage), and 0.24 at worst, where no atom of the slab had moved by over 0.8 Å. Where one had, it was 0.037 eV a copy on average over 69 counts (11% of their mean change with coverage), and 0.23 at worst.", "In 54 random cases with no spin in the narrower cells, VASP's r²SCAN+rVV10 gave the changes in a copy's mean energy with coverage within 0.011 eV of this program's on average (2.4% of their mean size), and 0.05 eV at worst."], "search": "At each count the learned potential PET-MAD began 64 to 96 relaxations, of ordered and random arrangements and of changes to the lowest. Another learned potential also ranked the lowest, with short anneals. DFT relaxed up to 4 of each count, and a lower one may exist.", "reaction": "AlF(g) → AlF*", "how_to_read": "A further copy's energy is the mean for those added since the row before. Structures have z from the clean slab's highest atom. Only the last listed copy vibrates, with everything else still, and it needn't be a typical one.", "clean_face_in_rev-vdW-DF2": {"sides_Å": [[10.78, 0.0], [0.0, 10.78]], "repeats_of_its_smallest_cell": 16, "work_function_eV": 5.37, "highest_atoms_Å": "Rh 1.35 1.35 -1.82; Rh 1.35 4.04 -1.82; Rh 1.35 6.74 -1.82; Rh 1.35 9.43 -1.82; Rh 4.04 1.35 -1.82; Rh 4.04 4.04 -1.82; Rh 4.04 6.74 -1.82; Rh 4.04 9.43 -1.82; Rh 6.74 1.35 -1.82; Rh 6.74 4.04 -1.82; Rh 6.74 6.74 -1.82; Rh 6.74 9.43 -1.82; Rh 9.43 1.35 -1.82; Rh 9.43 4.04 -1.82; Rh 9.43 6.74 -1.82; Rh 9.43 9.43 -1.82; Rh 0.00 0.00 0.00; Rh 0.00 2.70 0.00; Rh 0.00 5.39 0.00; Rh 0.00 8.09 0.00; Rh 2.70 0.00 0.00; Rh 2.70 2.70 0.00; Rh 2.70 5.39 0.00; Rh 2.70 8.09 0.00; Rh 5.39 0.00 0.00; Rh 5.39 2.70 0.00; Rh 5.39 5.39 0.00; Rh 5.39 8.09 0.00; Rh 8.09 0.00 0.00; Rh 8.09 2.69 0.00; Rh 8.08 5.39 0.00; Rh 8.09 8.09 0.00"}, "layers": [{"copies": 1, "per_nm²": 0.9, "each_further_copy_eV": {"rev-vdW-DF2": -3.61, "r²SCAN+rVV10": -4.21, "optB88-vdW": -3.55, "RPBE": -3.22, "range": "0.99 eV, 27% of their mean size (0.66 eV without RPBE)", "signs": "agree"}, "in_rev-vdW-DF2": {"copies_by_their_bonds": {"Al to 4 Rh": 1}, "bonds_to_the_slab_Å": {"Al–Rh": "2.55"}, "mean_bader_charge_e": 1.12, "work_function_eV": 5.87, "largest_move_of_a_slab_atom_Å": 0.02, "the_last_copy's_wavenumbers_cm-1": "85 85 182 183 220 816", "structure_Å": "Al 9.43 4.04 1.70; F 9.43 4.04 3.36"}}, {"copies": 4, "per_nm²": 3.4, "each_further_copy_eV": {"rev-vdW-DF2": -3.97, "r²SCAN+rVV10": -4.71, "optB88-vdW": -3.88, "RPBE": -3.43, "range": "1.28 eV, 32% of their mean size (0.83 eV without RPBE)", "signs": "agree"}, "mean_of_all_copies_eV": {"rev-vdW-DF2": -3.88, "r²SCAN+rVV10": -4.58, "optB88-vdW": -3.8, "RPBE": -3.38}, "in_rev-vdW-DF2": {"copies_by_their_bonds": {"Al to 4 Rh": 4}, "bonds_to_the_slab_Å": {"Al–Rh": "2.56"}, "to_the_nearest_other_copy_Å": "1.85", "contacts_of_bonding_length_between_copies": {"Al–F": 4, "Al–Al": 4}, "mean_bader_charge_e": 1.18, "work_function_eV": 5.22, "largest_move_of_a_slab_atom_Å": 0.05, "the_last_copy's_wavenumbers_cm-1": "123 187 248 343 403 507", "structure_Å": "Al 9.43 4.04 1.74; F 9.43 2.70 3.01; Al 9.43 9.43 1.74; F 9.43 8.08 3.01; Al 9.43 1.35 1.74; F 9.43 0.00 3.01; Al 9.43 6.74 1.74; F 9.44 5.39 3.01"}}, {"copies": 6, "per_nm²": 5.2, "each_further_copy_eV": {"rev-vdW-DF2": -3.72, "r²SCAN+rVV10": -4.39, "optB88-vdW": -3.65, "RPBE": -3.28, "range": "1.11 eV, 30% of their mean size (0.74 eV without RPBE)", "signs": "agree"}, "mean_of_all_copies_eV": {"rev-vdW-DF2": -3.83, "r²SCAN+rVV10": -4.52, "optB88-vdW": -3.75, "RPBE": -3.35}, "in_rev-vdW-DF2": {"copies_by_their_bonds": {"Al to 4 Rh": 6}, "bonds_to_the_slab_Å": {"Al–Rh": "2.45 to 2.66"}, "to_the_nearest_other_copy_Å": "1.84 to 3.00", "contacts_of_bonding_length_between_copies": {"Al–Al": 7, "Al–F": 4}, "mean_bader_charge_e": 1.2, "work_function_eV": 5.95, "largest_move_of_a_slab_atom_Å": 0.27, "the_last_copy's_wavenumbers_cm-1": "122 185 251 354 405 518", "structure_Å": "Al 9.40 4.04 1.76; F 9.21 2.71 3.04; Al 1.52 1.50 1.73; F 1.43 1.64 3.39; Al 9.24 9.43 1.80; F 9.21 8.07 3.04; Al 9.24 1.35 1.80; F 9.05 0.00 3.06; Al 1.52 9.28 1.73; F 1.43 9.14 3.39; Al 9.40 6.74 1.76; F 9.46 5.39 3.02"}}, {"copies": 8, "per_nm²": 6.9, "each_further_copy_eV": {"rev-vdW-DF2": -4.04, "r²SCAN+rVV10": -4.81, "optB88-vdW": -3.94, "RPBE": -3.45, "range": "1.36 eV, 33% of their mean size (0.87 eV without RPBE)", "signs": "agree"}, "mean_of_all_copies_eV": {"rev-vdW-DF2": -3.88, "r²SCAN+rVV10": -4.59, "optB88-vdW": -3.8, "RPBE": -3.37}, "in_rev-vdW-DF2": {"copies_by_their_bonds": {"Al to 4 Rh": 8}, "bonds_to_the_slab_Å": {"Al–Rh": "2.52 to 2.59"}, "to_the_nearest_other_copy_Å": "1.86", "contacts_of_bonding_length_between_copies": {"Al–F": 8, "Al–Al": 12}, "mean_bader_charge_e": 1.21, "work_function_eV": 5.21, "largest_move_of_a_slab_atom_Å": 0.24, "the_last_copy's_wavenumbers_cm-1": "135 210 256 337 401 500", "structure_Å": "Al 6.96 9.43 1.79; F 7.07 10.78 3.07; Al 3.82 6.74 1.79; F 3.72 8.09 3.07; Al 3.82 4.04 1.79; F 3.72 5.39 3.07; Al 3.82 9.43 1.79; F 3.72 10.78 3.07; Al 6.96 1.35 1.79; F 7.06 2.70 3.07; Al 3.82 1.35 1.79; F 3.72 2.70 3.07; Al 6.96 6.74 1.79; F 7.06 8.09 3.07; Al 6.96 4.04 1.79; F 7.07 5.39 3.07"}}, {"copies": 10, "per_nm²": 8.6, "each_further_copy_eV": {"rev-vdW-DF2": -3.76, "r²SCAN+rVV10": -4.41, "optB88-vdW": -3.69, "RPBE": -3.25, "range": "1.16 eV, 31% of their mean size (0.72 eV without RPBE)", "signs": "agree"}, "mean_of_all_copies_eV": {"rev-vdW-DF2": -3.86, "r²SCAN+rVV10": -4.55, "optB88-vdW": -3.77, "RPBE": -3.35}, "in_rev-vdW-DF2": {"copies_by_their_bonds": {"Al to 4 Rh": 10}, "bonds_to_the_slab_Å": {"Al–Rh": "2.50 to 2.65"}, "to_the_nearest_other_copy_Å": "1.85 to 2.92", "contacts_of_bonding_length_between_copies": {"Al–Al": 12, "Al–F": 8}, "mean_bader_charge_e": 1.21, "work_function_eV": 5.75, "largest_move_of_a_slab_atom_Å": 0.12, "the_last_copy's_wavenumbers_cm-1": "86 99 211 233 292 779", "structure_Å": "Al 9.43 9.43 1.78; F 9.16 8.10 3.03; Al 4.04 9.43 1.78; F 3.77 10.77 3.03; Al 6.74 1.35 1.71; F 6.74 1.35 3.39; Al 4.27 6.74 1.77; F 4.32 8.10 3.03; Al 9.66 1.35 1.77; F 9.71 -0.01 3.03; Al 9.21 6.74 1.77; F 9.16 5.38 3.03; Al 3.82 1.35 1.77; F 3.77 2.71 3.03; Al 4.04 4.04 1.78; F 4.32 5.38 3.03; Al 9.43 4.04 1.78; F 9.71 2.71 3.03; Al 1.35 6.74 1.71; F 1.35 6.74 3.39"}}, {"copies": 12, "per_nm²": 10.3, "each_further_copy_eV": {"rev-vdW-DF2": -3.72, "r²SCAN+rVV10": -4.48, "optB88-vdW": -3.6, "RPBE": -3.1, "range": "1.38 eV, 37% of their mean size (0.88 eV without RPBE)", "signs": "agree"}, "mean_of_all_copies_eV": {"rev-vdW-DF2": -3.83, "r²SCAN+rVV10": -4.54, "optB88-vdW": -3.75, "RPBE": -3.31}, "in_rev-vdW-DF2": {"copies_by_their_bonds": {"Al to 4 Rh": 12}, "bonds_to_the_slab_Å": {"Al–Rh": "2.49 to 2.62"}, "to_the_nearest_other_copy_Å": "1.86 to 1.87", "contacts_of_bonding_length_between_copies": {"Al–Al": 20, "Al–F": 12}, "mean_bader_charge_e": 1.21, "work_function_eV": 5.27, "largest_move_of_a_slab_atom_Å": 0.22, "the_last_copy's_wavenumbers_cm-1": "158 254 266 324 393 488", "structure_Å": "Al 6.74 9.43 1.85; F 5.39 9.43 3.15; Al 9.43 1.66 1.76; F 10.78 1.78 3.04; Al 4.04 1.66 1.76; F 5.39 1.78 3.04; Al 1.35 9.43 1.85; F 0.00 9.43 3.15; Al 4.04 6.42 1.76; F 5.39 6.30 3.04; Al 1.35 1.66 1.76; F 2.70 1.79 3.04; Al 1.35 6.42 1.76; F 2.69 6.30 3.04; Al 9.43 6.42 1.76; F 10.78 6.30 3.04; Al 6.74 6.42 1.76; F 8.08 6.30 3.04; Al 6.74 1.66 1.76; F 8.09 1.78 3.04; Al 9.43 9.43 1.85; F 8.09 9.43 3.15; Al 4.04 9.43 1.85; F 2.70 9.43 3.15"}}, {"copies": 13, "per_nm²": 11.2, "each_further_copy_eV": {"rev-vdW-DF2": -2.93, "r²SCAN+rVV10": -3.7, "optB88-vdW": -2.8, "RPBE": -2.26, "range": "1.44 eV, 49% of their mean size (0.90 eV without RPBE)", "signs": "agree"}, "mean_of_all_copies_eV": {"rev-vdW-DF2": -3.76, "r²SCAN+rVV10": -4.48, "optB88-vdW": -3.67, "RPBE": -3.23}, "in_rev-vdW-DF2": {"copies_by_their_bonds": {"Al to 4 Rh": 13}, "bonds_to_the_slab_Å": {"Al–Rh": "2.46 to 2.67"}, "to_the_nearest_other_copy_Å": "1.85 to 2.65", "contacts_of_bonding_length_between_copies": {"Al–Al": 22, "Al–F": 12}, "mean_bader_charge_e": 1.23, "work_function_eV": 5.54, "largest_move_of_a_slab_atom_Å": 0.23, "the_last_copy's_wavenumbers_cm-1": "116 127 221 235 372 772", "structure_Å": "Al 6.74 9.43 1.79; F 5.40 9.43 3.10; Al 9.44 1.63 1.79; F 10.79 1.82 3.05; Al 4.04 1.63 1.79; F 5.37 1.49 3.06; Al 1.35 9.43 1.85; F 0.00 9.43 3.15; Al 4.03 6.45 1.79; F 5.37 6.60 3.06; Al 1.35 1.68 1.77; F 2.69 1.82 3.05; Al 1.35 6.41 1.77; F 2.69 6.27 3.05; Al 9.44 6.45 1.79; F 10.78 6.27 3.05; Al 6.74 6.68 1.78; F 8.10 6.59 3.06; Al 6.74 1.40 1.78; F 8.11 1.49 3.06; Al 9.44 9.43 1.84; F 8.08 9.43 3.10; Al 4.03 9.43 1.84; F 2.70 9.43 3.15; Al 6.74 4.04 1.60; F 6.74 4.05 3.28"}}, {"copies": 14, "per_nm²": 12.0, "each_further_copy_eV": {"rev-vdW-DF2": -2.88, "r²SCAN+rVV10": -3.65, "optB88-vdW": -2.74, "RPBE": -2.19, "range": "1.46 eV, 51% of their mean size (0.91 eV without RPBE)", "signs": "agree"}, "mean_of_all_copies_eV": {"rev-vdW-DF2": -3.7, "r²SCAN+rVV10": -4.42, "optB88-vdW": -3.61, "RPBE": -3.15}, "in_rev-vdW-DF2": {"copies_by_their_bonds": {"Al to 4 Rh": 14}, "bonds_to_the_slab_Å": {"Al–Rh": "2.46 to 2.65"}, "to_the_nearest_other_copy_Å": "1.84 to 2.64", "contacts_of_bonding_length_between_copies": {"Al–Al": 24, "Al–F": 12}, "mean_bader_charge_e": 1.24, "work_function_eV": 5.8, "largest_move_of_a_slab_atom_Å": 0.16, "the_last_copy's_wavenumbers_cm-1": "116 130 221 234 373 776", "structure_Å": "Al 6.74 9.43 1.80; F 5.39 9.43 3.10; Al 9.43 1.60 1.81; F 10.77 1.50 3.07; Al 4.04 1.60 1.81; F 5.38 1.50 3.07; Al 1.35 9.43 1.80; F 0.00 9.43 3.10; Al 4.04 6.48 1.81; F 5.38 6.58 3.07; Al 1.35 1.41 1.79; F 2.70 1.50 3.07; Al 1.35 6.68 1.79; F 2.70 6.59 3.07; Al 9.43 6.48 1.81; F 10.77 6.58 3.07; Al 6.74 6.68 1.79; F 8.09 6.58 3.07; Al 6.74 1.40 1.79; F 8.09 1.50 3.07; Al 9.43 9.43 1.82; F 8.08 9.43 3.10; Al 4.04 9.43 1.82; F 2.69 9.43 3.10; Al 1.35 4.04 1.60; F 1.35 4.04 3.27; Al 6.74 4.04 1.60; F 6.74 4.04 3.27"}}, {"copies": 16, "per_nm²": 13.8, "each_further_copy_eV": {"rev-vdW-DF2": -2.7, "r²SCAN+rVV10": -3.46, "optB88-vdW": -2.54, "RPBE": -1.92, "range": "1.54 eV, 58% of their mean size (0.92 eV without RPBE)", "signs": "agree"}, "mean_of_all_copies_eV": {"rev-vdW-DF2": -3.58, "r²SCAN+rVV10": -4.3, "optB88-vdW": -3.47, "RPBE": -3.0}, "in_rev-vdW-DF2": {"copies_by_their_bonds": {"Al to 4 Rh": 16}, "bonds_to_the_slab_Å": {"Al–Rh": "2.52"}, "to_the_nearest_other_copy_Å": "1.87", "contacts_of_bonding_length_between_copies": {"Al–F": 16, "Al–Al": 32}, "mean_bader_charge_e": 1.24, "work_function_eV": 5.5, "largest_move_of_a_slab_atom_Å": 0.12, "the_last_copy's_wavenumbers_cm-1": "215 251 321 340 388 488", "structure_Å": "Al 1.35 4.04 1.77; F 1.35 5.39 3.07; Al 4.04 6.74 1.77; F 4.04 5.39 3.07; Al 9.43 6.74 1.77; F 9.43 5.39 3.07; Al 9.43 9.43 1.77; F 9.43 8.09 3.07; Al 4.04 9.43 1.77; F 4.04 8.09 3.07; Al 4.04 4.04 1.77; F 4.04 2.70 3.07; Al 9.43 4.04 1.77; F 9.43 2.70 3.07; Al 9.43 1.35 1.77; F 9.43 0.00 3.07; Al 4.04 1.35 1.77; F 4.04 0.00 3.07; Al 6.74 6.74 1.77; F 6.74 8.08 3.07; Al 1.35 1.35 1.77; F 1.35 2.70 3.07; Al 6.74 4.04 1.77; F 6.74 5.39 3.07; Al 6.74 9.43 1.77; F 6.74 10.78 3.07; Al 6.74 1.35 1.77; F 6.74 2.69 3.07; Al 1.35 9.43 1.77; F 1.35 10.78 3.07; Al 1.35 6.74 1.77; F 1.35 8.08 3.07"}}], "denser_layers": "With 17 copies PET-MAD's relaxations left no such layer: a copy rose out of contact with the slab (25 starts); a copy broke up (7 starts). DFT didn't try that count. So the last row is where the search ended, and a real layer may saturate before or after it.", "unevenness": "In rev-vdW-DF2 these counts lie above patches of a thinner and a denser layer: 6 (0.32 eV a cell). Either the copies gather into islands, or the cell or the search missed a lower arrangement.", "whether_the_methods_agree_on_further_copies": {"margin_eV": 0.05, "on_each_member's_sign": {"agree": 9, "disagree": 0}, "on_each_pair's_order": {"agree": 29, "disagree": 3, "too_close_to_tell": 4}}, "at_equilibrium": {"about": "Which of these counts, or none, has the lowest free energy under 10 Pa of AlF as an ideal gas. Every copy is given the last one's harmonic vibrations, or the nearest row's where that copy isn't bound as most are, with modes under 50 cm⁻¹ raised to that. The entropy of their arrangement is left out, so it's rough, and it says nothing of how fast the layer forms, or of whether it reacts instead.", "°C": [200, 300, 400], "copies": {"rev-vdW-DF2": ["16 or more", "16 or more", "16 or more"], "r²SCAN+rVV10": ["16 or more", "16 or more", "16 or more"], "optB88-vdW": ["16 or more", "16 or more", "16 or more"], "RPBE": ["16 or more", 14, 14]}, "the_next_lowest_in_rev-vdW-DF2": ["14, at +1.88 eV a cell", "14, at +1.16 eV a cell", "14, at +0.45 eV a cell"]}, "run_times": ["a search for a fragment's layers with the learned potential PET-MAD (116 atoms): 3,070 s on 16 vCPUs (AMD EPYC).", "anneals by molecular dynamics, and relaxations with a learned potential, and not DFT, 9 runs (82 to 112 atoms): 83 to 162 s each on one shared H100.", "relaxations with a learned potential, and not DFT, 9 runs (82 to 112 atoms): 1 to 2 s each on one shared H100.", "rev-vdW-DF2 relaxation of a slab in our DFT code, 31 runs (80 to 112 atoms): 40 to 368 s each on 16 vCPUs (AMD EPYC, Intel Xeon).", "rev-vdW-DF2 single point on a slab in our DFT code, with a search for lower electronic states, 11 runs (80 to 112 atoms): 36 to 924 s each on 16 vCPUs (AMD EPYC, Intel Xeon).", "r²SCAN+rVV10 single point on a slab in our DFT code, with a search for lower electronic states, 10 runs (80 to 112 atoms): 157 to 684 s each on 16 vCPUs (AMD EPYC, Intel Xeon).", "optB88-vdW single point on a slab in our DFT code, with a search for lower electronic states, 10 runs (80 to 112 atoms): 68 to 213 s each on 16 vCPUs (AMD EPYC, Intel Xeon).", "RPBE single point on a slab in our DFT code, with a search for lower electronic states, 10 runs (80 to 112 atoms): 52 to 195 s each on 16 vCPUs (AMD EPYC, Intel Xeon).", "rev-vdW-DF2 force constants of an adsorbate by finite differences in our DFT code, 9 runs (82 to 112 atoms): 251 to 652 s each on 16 vCPUs (AMD EPYC, Intel Xeon)."]}